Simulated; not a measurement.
{"formula": "C6H8CdN10O4", "space_group": "C2/c", "property": "band gap", "method": {"name": "HSE06, without phonons or spin–orbit coupling, but for the values that name the coupling", "program": "dft", "known_error": "In our tests on crystals other than halides to which it gave 4 to 6 eV, HSE06 missed 14 measured band gaps by 0.4 eV on average, nearly always too narrow, and 28 edges of absorption by as much, either way."}, "notes": ["HSE06's band edges were sought on its k-mesh, at points where the ground state's bands lie at or near their edges, and where its own levels pointed to a narrower gap. So a place that symmetry doesn't fix is usually taken from those bands, and is only rough.", "Coordinates of k are in the reciprocal axes of the conventional cell."], "values": {"band_gap_eV": 5.72, "gap_type": "indirect, but nearly direct", "valence_top_at": "zone-boundary point k = (0.5, 0.5, 0)", "conduction_bottom_at": "near k = (0, 0.5, 0)", "least_direct_gap_eV": 5.75, "least_direct_gap_at": "near k = (0, 0.67, 0)", "band_gap_with_spin_orbit_eV": 5.72}, "structure": {"cell": {"a": 13.602, "b": 10.466, "c": 8.643, "beta": 106.54}, "sites": [["Cd", "4e", 0, 0.2, 0.25], ["C", "8f", 0.0915, 0.3569, 0.0759], ["C", "8f", 0.1335, 0.4167, 0.9479], ["C", "8f", 0.2283, 0.0688, 0.4085], ["O", "8f", 0.0006, 0.3145, 0.0257], ["O", "8f", 0.1446, 0.3499, 0.2196], ["N", "8f", 0.1002, 0.0487, 0.9246], ["N", "8f", 0.1257, 0.0639, 0.3678], ["N", "8f", 0.1804, 0.1112, 0.9969], ["N", "8f", 0.2137, 0.34, 0.6267], ["N", "8f", 0.2373, 0.4608, 0.0093], ["H", "8f", 0.085, 0.4963, 0.89], ["H", "8f", 0.1314, 0.3448, 0.856], ["H", "8f", 0.1367, 0.3381, 0.5746], ["H", "8f", 0.2501, 0.2612, 0.6845]], "relaxed_in": "r²SCAN+rVV10", "starting_structure": "a measured one from the Crystallography Open Database"}, "ground_state": {"method": "r²SCAN+rVV10", "program": "dft", "energy_above_hull_meV_per_atom": 219, "band_gap_eV": 4.6, "magnetic_order": "none"}, "notes_on_the_results": {"notes": ["At their nearest, the two edges' k-points lie 0.24 Å⁻¹ apart.", "Spin–orbit coupling doesn't change the gap in r²SCAN on this structure, and so is taken not to change HSE06's."]}, "run_times": {"this_property": ["HSE06 single point with band energies (58 atoms, 9 k-points, bands at 7 k-points): 24 s on 16 vCPUs (AMD EPYC).", "r²SCAN single point, 2 runs (58 atoms): 8 s (18 k-points) and 18 s (72 k-points) on 16 vCPUs (AMD EPYC).", "r²SCAN single point with band energies, 3 runs (58 atoms, 18 k-points): from 12 s (bands at 17 k-points) to 26 s (bands at 70 k-points) on 16 vCPUs (AMD EPYC), summing to 63 s.", "r²SCAN+SOC single point with band energies (58 atoms, 18 k-points, with a search for the band edges over many further k-points): 26 s on 16 vCPUs (AMD EPYC).", "Together these used 37 vCPU-minutes.", "Of these, the runs added for a study of the band edges with spin–orbit coupling (methods run: r²SCAN, r²SCAN+SOC) used 31 vCPU-minutes.", "A calculation may also rest on runs that weren't added for it."]}}